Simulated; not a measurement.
{"formula": "NiTeSe2", "space_group": "R-3m", "property": "band gap", "method": {"name": "HSE06, without phonons or spin–orbit coupling", "program": "dft", "known_error": "In our tests HSE06 left no gap in two magnets that are measured to have one of about 1 eV or more."}, "notes": ["The calculation keeps the crystal's symmetry, so it could miss a gap that needs orbitals or charges to order, or atoms to pair.", "The remaining notes are on the crystal's structure and ground state.", "Without a U, r²SCAN can turn an insulating sulfide or selenide with moments into a metal, as r²SCAN did GaV₄S₈ in our tests, though most such metals had no gap in HSE06 either.", "r²SCAN can give a metal moments that are too large, or that the real one lacks, and can choose the wrong order."], "caution": "The crystal's structure or ground state is in some doubt; see the notes after the results.", "structure": {"cell": {"a": 3.598, "c": 24.223}, "sites": [["Ni", "3a", 0, 0, 0], ["Te", "3b", 0, 0, 0.5], ["Se", "6c", 0, 0, 0.3854]], "relaxed_in": "r²SCAN", "starting_structure": "a calculated one from the Alexandria database"}, "values": {"band_gap_eV": 0.0, "sizes_of_the_largest_moments_within_atomic_spheres_μB": {"Ni": 1.16}}, "ground_state": {"method": "r²SCAN", "program": "dft", "energy_above_hull_meV_per_atom": 87, "band_gap_eV": 0.0, "band_gap_with_spin_orbit_eV": 0.0, "magnetic_order": "antiferromagnetic"}, "notes_on_the_results": {"notes": ["The remaining notes are on the crystal's structure and ground state.", "The Ni ions lie on a symmetry axis and, by a rough count from the net moment, may have their d level partly filled. Uniform strains that split it led to no clearly lower state, but no run started from a Jahn–Teller distortion that alternates from ion to ion. So r²SCAN could have missed a gap that needs such a distortion, or an order of the orbitals or charges."]}, "run_times": {"this_property": ["HSE06 single point with band energies, 2 runs (8 atoms, 100 k-points, bands at 6 k-points, spin-polarised): 65 to 80 s each on 16 vCPUs (AMD EPYC).", "PBEsol+U single point, 6 runs (8 atoms, 16 k-points, spin-polarised): 6 to 9 s each on 4 vCPUs (AMD EPYC), summing to 44 s.", "PBEsol+U search for the lowest filling of the orbitals (8 atoms, 16 k-points, spin-polarised, light settings): 17 s on 4 vCPUs (AMD EPYC).", "Together these used 43 vCPU-minutes."]}}